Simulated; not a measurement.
{"material": "amorphous Si₆₇N₃₃ at 2.327 g/cm³", "nominal_atomic_percent": {"N": 33.0, "Si": 67.0}, "how_its_cells_were_made": "Learned potentials (NEPs) cooled 6 melts of about 100 atoms (starting temperature 3100 to 3600 K) at 5.5 to 95 K/ps, at the stated density. Of several coolings of each, the amorphous one of lowest energy was annealed by the learned potential PET-MAD. The amorphous ones were 6 from NEP89. VASP, in r²SCAN+rVV10 without spin, then relaxed each glass's atoms at 0 K. Springs hindered gas molecules from forming while it was hot. The density is an input. So fast a quench leaves far more dangling bonds than a real film has, and the composition may really crystallise or unmix.", "cell": "Number 2 of 6. One cell's values scatter about the glass's.", "atoms_in_the_cell": {"N": 34, "Si": 69}, "structure": {"method": "A learned potential's quench, last relaxed in r²SCAN+rVV10 by our DFT code.", "cubic_cell_side_angstrom": 11.988, "positions_angstrom": {"N": [[9.14, 10.13, 2.81], [7.67, 10.9, 0.5], [4.46, 8.93, 6.28], [5.66, 9.93, 4.0], [4.26, 9.39, 9.16], [4.0, 0.26, 3.69], [8.53, 10.02, 5.35], [1.86, 9.77, 7.25], [6.73, 8.66, 8.12], [6.59, 11.17, 9.83], [10.95, 2.46, 2.84], [8.32, 2.7, 3.15], [5.64, 2.4, 4.11], [11.7, 5.44, 2.08], [10.27, 7.53, 3.22], [1.6, 0.01, 5.35], [3.36, 7.26, 8.23], [9.92, 0.39, 4.51], [2.73, 5.62, 2.14], [3.66, 4.84, 4.56], [5.53, 5.75, 2.27], [2.73, 9.81, 4.03], [11.83, 2.25, 5.5], [8.86, 3.73, 10.6], [10.61, 4.79, 4.7], [6.82, 0.18, 2.82], [3.89, 7.6, 3.71], [8.65, 8.06, 0.83], [6.29, 3.78, 11.71], [7.53, 7.87, 3.43], [1.06, 7.4, 3.49], [11.53, 9.82, 4.68], [1.14, 4.15, 3.85], [6.74, 8.73, 10.87]], "Si": [[11.69, 4.43, 0.63], [1.49, 5.2, 11.16], [2.33, 9.09, 0.82], [5.29, 11.28, 2.95], [5.99, 9.53, 9.47], [5.72, 2.73, 5.86], [6.32, 11.65, 11.56], [3.72, 5.57, 8.11], [11.32, 1.57, 10.79], [8.1, 5.98, 7.13], [1.77, 7.61, 11.06], [11.9, 8.66, 9.98], [4.54, 4.75, 6.06], [3.2, 4.7, 0.69], [8.48, 8.12, 8.05], [0.88, 10.38, 8.64], [8.77, 6.71, 11.62], [3.7, 2.37, 1.04], [1.68, 4.39, 8.9], [5.98, 2.21, 0.53], [5.48, 5.3, 0.46], [7.15, 3.76, 10.15], [8.18, 9.38, 11.76], [2.41, 11.54, 3.85], [4.24, 9.09, 4.58], [1.42, 0.56, 9.95], [0.11, 10.0, 1.3], [9.86, 10.61, 4.38], [2.57, 3.42, 4.51], [4.03, 1.99, 3.4], [6.93, 6.16, 3.28], [10.5, 10.01, 11.26], [4.29, 10.81, 0.66], [8.87, 10.21, 7.09], [7.12, 9.12, 4.66], [6.33, 5.58, 8.92], [6.06, 8.23, 6.54], [0.77, 10.54, 5.96], [11.3, 5.2, 8.47], [2.47, 8.34, 3.02], [10.95, 11.36, 7.48], [7.82, 11.82, 8.71], [1.09, 0.11, 1.83], [2.66, 0.45, 0.13], [3.41, 8.9, 7.63], [1.46, 1.74, 6.02], [11.61, 3.4, 4.21], [8.91, 8.37, 2.51], [10.06, 11.87, 9.8], [8.53, 4.39, 2.44], [1.19, 5.68, 2.93], [10.33, 5.73, 3.17], [11.7, 8.53, 3.37], [10.04, 4.78, 6.42], [11.87, 2.14, 1.35], [6.39, 6.95, 10.87], [6.4, 6.02, 5.61], [6.77, 1.96, 2.83], [9.56, 1.43, 3.09], [10.23, 3.31, 9.51], [9.32, 4.51, 0.17], [8.28, 11.5, 2.04], [3.85, 7.77, 9.9], [9.3, 2.71, 7.31], [2.21, 2.08, 8.29], [7.15, 2.07, 8.0], [10.54, 1.18, 5.99], [4.05, 5.94, 3.22], [10.15, 7.15, 9.58]]}}, "density": {"method": "It's an input.", "g_per_cm3": 2.33}, "pressure": {"method": "The static pressure at that density, in r²SCAN+rVV10 by our DFT code.", "known_error": "It was within 1.5 GPa of VASP's in 19 films. It depends on the quench, and isn't a prediction of a deposited film's stress.", "gpa": -7.6}, "thermal_conductivity": {"method": "Calculated by the harmonic theory of Allen and Feldman, in r²SCAN+rVV10 without spin, by our plane-wave PAW DFT code. That relaxed the cell's atoms again at its volume, to 0.003 eV/Å, and found its force constants by perturbation theory, at 500 eV and the k-point (¼, ¼, ¼). They were interpolated to 4×4×4 wavevectors, with the long-ranged forces of the Born charges. A mode's diffusivity sums its couplings to the others by the heat flux, and we gave that sum's delta function a Gaussian's standard deviation of 1.3 meV, which is four spacings of the lower half of the modes. The modes have Bose–Einstein statistics, and the structure is frozen at every temperature. Anharmonicity, the long free paths of sound waves, any electrons' heat and a film's interfaces are left out.", "known_error": "It failed its check, and can read far too low. For 17 films of silicon nitride, silicon and carbon at room temperature, it gave a median 0.7 of the measured value, and 0.4 to 1.0 for eight in ten. It told them apart no better than one constant does. Hydrogenated silicon came out at a third of the measured value, and a bulk diamond-like carbon at under a tenth. Three carbon films read 0.8 to 1.5 at room temperature, and 0.4 to 0.9 at 100 K.", "cautions": ["Some of these results are doubtful; see the notes after them."], "at_300_k_w_per_m_k": 0.876, "along_x_y_and_z_at_300_k_w_per_m_k": [0.914, 0.91, 0.804], "by_temperature_w_per_m_k": {"100 K": 0.445, "150 K": 0.631, "200 K": 0.749, "250 K": 0.825, "300 K": 0.876, "400 K": 0.937, "500 K": 0.97, "600 K": 0.99}, "notes_on_the_results": {"cautions": ["In this cell, halving or doubling the Gaussian changes the value at 100 K by 16%."]}}, "dielectric_response": {"method": "Perturbation theory in r²SCAN+rVV10 by our DFT code, on a shifted 2×2×2 mesh, with the ions' part from the harmonic modes at Γ. One soft mode can dominate that part in a cell.", "known_error": "These weren't checked against measurements, and defect levels in a quenched cell's gap can inflate them. In 16 cells the electronic constant was a median 7% above that of a method in VASP, and the static one 11%.", "electronic_dielectric_constant": 11.3, "static_dielectric_constant": 15.1, "mean_born_charges_e": {"N": -3.19, "Si": 1.57}}, "notes_on_the_results": {"remarks": ["The cells that count have small voids, as 2% of their volume lies over 2.5 Å from any atom."]}, "run_times": ["r²SCAN+rVV10 relaxation, perturbation theory with a field and Allen–Feldman sums in our DFT code (103 atoms): 873 s on 16 vCPUs (AMD EPYC)."]}